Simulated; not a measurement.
{"formula": "La4Si4I3", "space_group": "C2/m", "property": "orbital make-up of the electronic states", "method": {"name": "r²SCAN+rVV10, with Löwdin's projections of the states", "program": "our DFT code", "known_error": "In our tests on 61 crystals, our DFT code and VASP agreed within 0.05 eV on a centre and 1 point on a share nine times in ten, but another choice of orbitals often changes a share by 10 to 60% of itself, and typically moves a centre by 0.1 eV, or by 0.3 for an early metal's d and 0.7 for a metal's p."}, "notes": ["Our DFT code projects the states on free atoms' orbitals, made orthogonal by Löwdin's method, and our own script averages over energy, so counts and shares are approximate.", "A shell's centre is the mean energy of the middle 80% of its filled states, over all its element's atoms, and its marks are the means around their 10% and 90% points. Its count includes its share of the bonds, so a formally empty shell has one too.", "Energies are from the Fermi level, and states are counted down to −12 eV, or −17 for La 5d, Si 3p and I 5p. A shell may have gaps between its marks, so its centre is a mean and needn't be a level. Weight in a distant band can pull a mark far out, and the centre too.", "Densities of states are of both spins, and are converged to about 5%, except beside narrow peaks and in dips. Those at the Fermi level are averaged over about 0.1 eV, so beside a steep edge they take in its tail.", "The rest of the states lies in shells that aren't named, such as most elements' outer s, or in no orbital, as between the atoms. Most metals' empty p shells aren't projected on, so their neighbours' counts and shares take in part of that weight.", "The d shell of La is wide enough to take in part of the neighbours' states, so its weight in the filled states and at the Fermi level can be too high.", "The f shell of La is empty in the free atom, so its count is mixed in from other states, and its weight in the filled states and at the Fermi level depends much on the projection.", "These states are calculated without spin–orbit coupling, which would split I 5p."], "values": {"filled_shells": {"La 5d": {"electrons_per_atom": 2.2, "centre_eV": -2.83, "lower_mark_eV": null, "upper_mark_eV": -0.6}, "La 4f": {"electrons_per_atom": 0.2, "centre_eV": -2.12, "lower_mark_eV": -5.2, "upper_mark_eV": -0.3}, "Si 3p": {"electrons_per_atom": 2.8, "centre_eV": -3.23, "lower_mark_eV": null, "upper_mark_eV": -1.3}, "I 5p": {"electrons_per_atom": 5.2, "centre_eV": -4.15, "lower_mark_eV": -5.1, "upper_mark_eV": -3.1}}, "states_at_the_fermi_level_per_eV_per_atom": 0.27, "mean_states_per_eV_per_atom_in_ranges_from_the_fermi_level": {"−1.5 to 0 eV": 0.29, "−0.3 to 0 eV": 0.2, "0 to 0.3 eV": 0.34, "0 to 1.5 eV": 0.71}, "shares_at_the_fermi_level_percent": {"La 5d": 52, "Si 3p": 24, "La 4f": 12, "I 5p": 3, "the rest": 9}, "states_at_the_fermi_level_per_eV_per_atom_of_its_element": {"La 5d": 0.38, "La 4f": 0.086, "Si 3p": 0.18, "I 5p": 0.033}}, "structure": {"cell": {"a": 24.465, "b": 4.26, "c": 12.574, "beta": 97.72}, "sites": [["La", "4i", 0.0042, 0, 0.1662], ["La", "4i", 0.1386, 0, 0.7088], ["La", "4i", 0.1442, 0, 0.023], ["La", "4i", 0.4255, 0, 0.5544], ["Si", "4i", 0.0233, 0, 0.591], ["Si", "4i", 0.4043, 0, 0.141], ["Si", "4i", 0.4493, 0, 0.9849], ["Si", "4i", 0.4572, 0, 0.318], ["I", "4i", 0.1333, 0, 0.2899], ["I", "4i", 0.2571, 0, 0.8692], ["I", "4i", 0.2987, 0, 0.4264]], "relaxed_in": "r²SCAN+rVV10", "starting_structure": "a calculated one from the Materials Project"}, "ground_state": {"method": "r²SCAN+rVV10", "program": "our DFT code", "energy_above_hull_meV_per_atom": 0, "magnetic_order": "none"}, "notes_on_the_results": {"notes": ["Part of La 5d lies far down, among the s bands, which pull its lower mark down to −8.0 eV, so that isn't given as a value.", "Part of Si 3p lies far down, among the s bands, which pull its lower mark down to −7.2 eV, so that isn't given as a value.", "Within 1.5 eV of the Fermi level the density of states, per eV and atom and averaged over about 0.1 eV, is highest (2.55) at the upper end of that range. Within 1.5 eV of the Fermi level it is lowest (0.16) at −0.25 eV."]}, "run_times": {"this_property": ["Our DFT code, r²SCAN+rVV10 single point with density of states (22 atoms, 243 k-points, 1,536-point k-mesh for the density of states): 6.3 min on 16 vCPUs (AMD EPYC)."]}}